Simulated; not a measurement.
{"reaction": "[MnF₃(H₂O)₃]⁻ + F⁻ ⇌ [MnF₄(H₂O)₂]²⁻ + H₂O", "what": "Binding of F⁻, to give Mn(II) with 4 × fluoride, at a net charge of −2", "ligand": {"name": "fluoride", "as_a_neutral_molecule": "HF", "SMILES_without_its_movable_protons,_and_with_its_donors_numbered": "[F-:1]"}, "about": "An equilibrium in water at 25 °C and infinite dilution, of the sort that decides what wet etches, cleans and polishes dissolve and keep in solution. A complex here has one central atom, and is given in its lowest form found, with whatever number of bound waters that has. Ions and ligands are crossed to fill series, so many of these species would really precipitate, polymerise or react further, or form too slowly to be seen, and none of that is considered.", "series": ["Binding of F⁻, to give M(II) with 4 × fluoride, at a net charge of −2", "Binding of L, with a charge of −1, to give Mn(II) with 4 × L, at a net charge of −2", "Binding of F⁻, to give Mn(II) with n × fluoride, at a net charge of +2 − n"], "method": {"solvent": "There are two models of the water, both inside a continuum. The fuller one gives each solute 12 explicit outer waters, beyond any that are bound to its centre. The other has no outer waters. The continuum has no hydrogen bonds, and hydrates small or highly charged ions too weakly, so without outer waters a reaction that neutralises charge is often too favourable by many powers of ten.", "structures": "The learned potential OrbMol-v2, with a cheap continuum and corrections from DFT, searched the number of bound waters, the donors, the protons' places, the shape and the conformation. The lowest forms were then relaxed in B3LYP-D4 by PySCF, in C-PCM water with SMD's radii, with def2-SVP on H to F, def2-TZVP on heavier atoms (less the main groups' f functions), and diffuse functions on N, chalcogens and halogens. They were ranked by their free energy in ωB97M-V, the main method, less 8 kJ/mol for each bound water, which is our estimate of its gain from outer waters. The lowest was given outer waters, as were any close second and any likely form with one or two more bound waters, which may last only among outer ones. The lowest of those was then taken, by that method and the potential's vibrations, or by DFT's own where those were in doubt. It's used in every method. The model with no outer waters uses the form from which that cluster was begun, which needn't be its own lowest. Except under its clusters, a species is described below as it is with no outer waters.", "outer_waters": "The learned potential searched about 250 arrangements of the outer waters on that form, and B3LYP-D4 relaxed the whole of the likeliest cluster in which the solute keeps its protons and ligands. Its vibrations are from one-sided differences of DFT's forces, less the potential's estimate of their anharmonic error. A solute X has the chemical potential of X(H₂O)₁₂, less that of (H₂O)₁₂ at a twelfth of the liquid's concentration. One minimum so stands for the liquid's many arrangements. Bound waters may come off as it relaxes, which leaves more than 12 outer ones, and those further ones are subtracted at water's own chemical potential. The solute's conformation isn't searched again among the waters, so it may keep an inner hydrogen bond that they would really open. A free ligand, or an ion with only water's ligands, usually has the mean of two or three independent searches. Any CCSD(T) value with outer waters is ωB97M-V's, plus what CCSD(T) changes in the reaction without them, in which each proton is for this counted as H₃O⁺ less H₂O. There is none if a species has another form among the waters.", "free_energies": "All methods share the terms for nuclear motion: a rigid rotor with B3LYP-D4's unscaled harmonic vibrations, from differences of its forces, with Grimme's free-rotor entropy for modes under about 100 cm⁻¹. Small imaginary wavenumbers, which waters' nearly free turns often give, count as real. The terms include the spin's multiplicity and the symmetry number, which for a complex and its clusters is that of its donors on the nearest ideal polyhedron, halved if it's chiral and its ligand isn't. A linear complex has the whole molecule's, if that is larger. Other forms, conformers and orbital degeneracy aren't counted. Solutes are at 1 mol/L, and water is the pure liquid.", "stand_ins": "So it searched again, with a closed-shell element standing in for the centre, for the forms and outer waters of [MnF₃(H₂O)₃]⁻, and for the forms and outer waters of [MnF₄]²⁻. DFT relaxed both results with the real element, and the second was taken if it was clearly lower or a new form.", "energies": "Final energies are single points by PySCF, in the def2-TZVPD basis with density fitting, in SMD's continuum of water at 25 °C, with SMD18's radii for Br and I and at least 2 Å for each metal. Elements past Kr have def2's scalar-relativistic core potentials, and there is no other relativity, no spin–orbit coupling and no counterpoise correction. The second continuum is C-PCM, with 1.2 times the van der Waals radii (1.32 Å for H, and at least 2.4 Å for metals) and no surface tensions. The values in a vacuum are on the same structures. There most ions with two or more negative charges don't bind their last electrons, which only the basis holds in. Open shells are unrestricted. Several fillings of the centre's open shell were tried where its levels lie close.", "water": "With outer waters, a water molecule's chemical potential is the step from (H₂O)₁₂ to (H₂O)₁₃, by the means of about 16 searches of each. Without them, it's that of one molecule in the continuum, at 55.34 mol/L.", "properties": "Charges, spins and Wiberg's bond orders are of ωB97M-V's orbitals in SMD, in intrinsic atomic orbitals that are built on the free atoms' Hartree–Fock orbitals. The frontier levels are that calculation's too, where the lowest empty one is often a diffuse state, and the dipole is about the centre of mass.", "tests": "Of 464 species that were searched again with twice the starts, 13 came out over 14 kJ/mol lower with outer waters, which is 2.5 powers of ten in a constant, and 13 as much higher. The largest fall was 25 kJ/mol. Of 925 searches of outer waters on ions that had several, 1 ended over 25 kJ/mol above their middle one, or the lower of two. Such a stray is left out, but wouldn't be noticed in a complex with a ligand, which nearly always has only one. In 189 reactions with no outer waters, ωB97M-V/def2-QZVPPD was 2.9 kJ/mol from the main method on average (4.2% of their free energies' mean size). In 189 reactions with no outer waters, ωB97M-V by Psi4 was 0.9 kJ/mol from the main method on average (1.3% of their free energies' mean size).", "runs": "The runs below include those on rival forms, whose warnings needn't apply to the forms that are used."}, "results": [{"model": "with 12 outer waters", "equation": "[MnF₃(H₂O)₃]⁻ + F⁻ ⇌ [MnF₄(H₂O)₂]²⁻ + H₂O", "known_error": "Against 553 binding constants that were measured, or follow from measured constants, ωB97M-V's values with 12 outer waters were 2.5 powers of ten off on average (50% of their mean size), with a mean error of +1.8. The other methods' average misses were: PBE0-D3(BJ) 3.3, r²SCAN-D4 2.9, CCSD(T) 2.5 (on 131). Between like-charged cases that differ only in the ion or the ligand, the 2741 changes were off by 67% of their measured mean size, and 92% of the 1754 of a power of ten or more had the right sign. Within one oxidation state, the 2708 changes were off by 67% of their measured mean size, and 92% of the 1736 of a power of ten or more had the right sign. The check of ωB97M-V, whose marks were 2 powers of ten, 50% and 85%, was missed. For the 270 with a ligand that we class, like this one, as binding by one donor, the mean error was +0.3, with a standard deviation of 1.9. For the 12 with this case's charges, the mean error was −0.8, with a standard deviation of 2.0. For the 22 with this ion, the mean error was +1.9, with a standard deviation of 3.3. For the 44 with this ligand, the mean error was +0.1, with a standard deviation of 1.5.", "scatter": "Independent searches of one solute's outer waters scatter by about 6 kJ/mol, which here is a standard deviation of about 1.5 in the value.", "log₁₀ K of binding": {"ωB97M-V": -0.5, "PBE0-D3(BJ)": -1.9, "r²SCAN-D4": -1.8}, "agreement": "The 3 methods agree in sign, and span 1.4. They share the structures and the model of the water, whose errors aren't in that spread."}, {"model": "with no outer waters", "equation": "[MnF₃(H₂O)₃]⁻ + F⁻ ⇌ [MnF₄]²⁻ + 3 H₂O", "known_error": "Against 553 binding constants that were measured, or follow from measured constants, ωB97M-V's values with no outer waters were 9.3 powers of ten off on average (185% of their mean size), with a mean error of +9.3. The other methods' average misses were: PBE0-D3(BJ) 10.0, r²SCAN-D4 10.1, LC-ωPBE-D3(BJ) 10.4, CCSD(T) 9.1 (on 188). Between like-charged cases that differ only in the ion or the ligand, the 2741 changes were off by 121% of their measured mean size, and 93% of the 1754 of a power of ten or more had the right sign. Within one oxidation state, the 2708 changes were off by 120% of their measured mean size, and 93% of the 1736 of a power of ten or more had the right sign. The check of ωB97M-V, whose marks were 2 powers of ten, 50% and 85%, was missed. For the 270 with a ligand that we class, like this one, as binding by one donor, the mean error was +6.9, with a standard deviation of 5.1. For the 12 with this case's charges, the mean error was +3.5, with a standard deviation of 5.4. For the 22 with this ion, the mean error was +7.7, with a standard deviation of 5.3. For the 44 with this ligand, the mean error was +14.4, with a standard deviation of 3.7.", "log₁₀ K of binding": {"ωB97M-V": 12.0, "PBE0-D3(BJ)": 12.9, "r²SCAN-D4": 11.7, "LC-ωPBE-D3(BJ)": 13.5}, "agreement": "The 4 methods agree in sign, and span 1.8, or 15% of ωB97M-V's value. They share the structures and the model of the water, whose errors aren't in that spread.", "in_another_continuum": {"ωB97M-V in C-PCM": 11.1}}], "free_energy's_parts_kJ_per_mol": {"ωB97M-V energy in a vacuum": 239.6, "ωB97M-V SMD solvation": -253.9, "B3LYP-D4 nuclear motion, with spin and symmetry": -54.4, "total with no outer waters": -68.7, "ωB97M-V change to the model with outer waters": 71.3, "total with 12 outer waters": 2.6}, "species": [{"species": "[MnF₃(H₂O)₃]⁻", "spin": "sextet", "spins_tried": ["sextet"], "ωB97M-V_⟨S²⟩": 8.752, "coordination_number": 6, "shape": "distorted octahedral", "opposite_each_other": ["F and H₂O", "F and H₂O", "F and H₂O"], "bonds_to_the_centre": [{"donor": "F", "B3LYP-D4_lengths_Å": [2.044, 2.045, 2.047], "ωB97M-V_bond_orders": [0.23, 0.23, 0.23]}, {"donor": "H₂O", "B3LYP-D4_lengths_Å": [2.39, 2.39, 2.394], "ωB97M-V_bond_orders": [0.1, 0.1, 0.1]}], "ωB97M-V_charges_e": {"Mn": 1.45, "F, on average": -0.83, "H₂O, on average": 0.01}, "ωB97M-V_spin_on_the_centre": 4.78, "most_positive_proton": {"on": "O", "ωB97M-V_charge_e": 0.419, "B3LYP-D4_bond_length_Å": 0.97}, "ωB97M-V_levels_eV": {"highest filled": -8.829, "lowest empty": 0.718}, "ωB97M-V_dipole_D": 12.84, "ωB97M-V_SMD_solvation_energy_kJ_per_mol": -346.0, "B3LYP-D4_zero_point_energy_kJ_per_mol": 198.0, "symmetry_number": 3, "searched": {"relaxations by the learned potential": 704, "constitutions ranked by DFT": 27, "forms that DFT began to relax": 25}, "other_forms": [{"form": "[MnF₃(H₂O)₂]⁻", "spin": "sextet", "shape": "trigonal bipyramidal", "donors": {"F": 3, "H₂O": 2}, "free_energy_above_it_with_no_outer_waters_kJ_per_mol": {"ωB97M-V": -14.1, "PBE0-D3(BJ)": -15.9, "r²SCAN-D4": -9.0, "LC-ωPBE-D3(BJ)": -20.1}}, {"form": "[MnF₃(H₂O)]⁻", "spin": "sextet", "shape": "tetrahedral", "donors": {"F": 3, "H₂O": 1}, "free_energy_above_it_with_no_outer_waters_kJ_per_mol": {"ωB97M-V": -15.2, "PBE0-D3(BJ)": -21.5, "r²SCAN-D4": -9.7, "LC-ωPBE-D3(BJ)": -27.2}}], "forms_compared_with_outer_waters": {"about": "Each is from its own search, and as DFT left it. Their free energies are by ωB97M-V and the learned potential's vibrations, and are unsure by about 10 kJ/mol. ", "forms": [{"form": "[MnF₃(H₂O)₃]⁻", "spin": "sextet", "shape": "octahedral", "donors": {"F": 3, "H₂O": 3}, "free_energy_kJ_per_mol": 0}, {"form": "[MnF₃(H₂O)₂]⁻", "spin": "sextet", "shape": "square pyramidal", "donors": {"F": 3, "H₂O": 2}, "free_energy_kJ_per_mol": 13}]}, "its_clusters_with_outer_waters": [{"hydrogen_bonds_given_to_the_outer_waters": 6, "hydrogen_bonds_taken_from_them": 8, "ωB97M-V_charge_on_them_e": -0.22, "B3LYP-D4_bonds_to_the_centre_Å": {"F": [2.055, 2.102, 2.117], "H₂O": [2.287, 2.317, 2.343]}, "ωB97M-V_chemical_potential_less_that_with_no_outer_waters_kJ_per_mol": -61.6}]}, {"species": "F⁻", "spin": "singlet", "ωB97M-V_most_negative_donor's_charge_e": -1.0, "ωB97M-V_levels_eV": {"highest filled": -10.196, "lowest empty": 3.901}, "ωB97M-V_dipole_D": 0.0, "ωB97M-V_SMD_solvation_energy_kJ_per_mol": -358.7, "B3LYP-D4_zero_point_energy_kJ_per_mol": 0.0, "symmetry_number": 1, "its_clusters_with_outer_waters": [{"hydrogen_bonds_given_to_the_outer_waters": 0, "hydrogen_bonds_taken_from_them": 5, "ωB97M-V_charge_on_them_e": -0.36, "ωB97M-V_chemical_potential_less_that_with_no_outer_waters_kJ_per_mol": -73.5}, {"hydrogen_bonds_given_to_the_outer_waters": 0, "hydrogen_bonds_taken_from_them": 4, "ωB97M-V_charge_on_them_e": -0.35, "ωB97M-V_chemical_potential_less_that_with_no_outer_waters_kJ_per_mol": -68.4}, {"hydrogen_bonds_given_to_the_outer_waters": 0, "hydrogen_bonds_taken_from_them": 4, "ωB97M-V_charge_on_them_e": -0.33, "ωB97M-V_chemical_potential_less_that_with_no_outer_waters_kJ_per_mol": -70.5}]}, {"species": "[MnF₄]²⁻", "spin": "sextet", "spins_tried": ["sextet"], "ωB97M-V_⟨S²⟩": 8.753, "coordination_number": 4, "shape": "tetrahedral", "bonds_to_the_centre": [{"donor": "F", "B3LYP-D4_lengths_Å": [2.011, 2.011, 2.011, 2.012], "ωB97M-V_bond_orders": [0.25, 0.25, 0.25, 0.25]}], "ωB97M-V_charges_e": {"Mn": 1.45, "F, on average": -0.86}, "ωB97M-V_spin_on_the_centre": 4.75, "ωB97M-V_levels_eV": {"highest filled": -8.671, "lowest empty": 0.941}, "ωB97M-V_dipole_D": 0.03, "ωB97M-V_SMD_solvation_energy_kJ_per_mol": -866.1, "B3LYP-D4_zero_point_energy_kJ_per_mol": 12.0, "B3LYP-D4_symmetric_stretch_of_the_bonds_to_the_centre_cm⁻¹": 404, "symmetry_number": 12, "searched": {"relaxations by the learned potential": 704, "constitutions ranked by DFT": 14, "forms that DFT began to relax": 16}, "B3LYP-D4_harmonic_wavenumbers_cm⁻¹": "75 77 93 95 97 390 391 392 404", "B3LYP-D4_atoms_Å": "Mn 0.000 0.000 0.000; F -1.686 1.051 -0.314; F 0.073 -1.550 -1.280; F 1.595 1.187 -0.298; F 0.028 -0.692 1.889", "forms_compared_with_outer_waters": {"about": "Each is from its own search, and as DFT left it. Their free energies are by ωB97M-V and the learned potential's vibrations, and are unsure by about 10 kJ/mol. ", "forms": [{"form": "[MnF₄(H₂O)₂]²⁻", "spin": "sextet", "shape": "octahedral", "donors": {"F": 4, "H₂O": 2}, "free_energy_kJ_per_mol": 0}, {"form": "[MnF₄]²⁻", "spin": "sextet", "shape": "tetrahedral", "donors": {"F": 4}, "free_energy_kJ_per_mol": 1}]}, "its_clusters_with_outer_waters": [{"its_form_in_this_cluster": {"form": "[MnF₄(H₂O)₂]²⁻", "spin": "sextet", "shape": "octahedral", "donors": {"F": 4, "H₂O": 2}}, "hydrogen_bonds_given_to_the_outer_waters": 4, "hydrogen_bonds_taken_from_them": 9, "ωB97M-V_charge_on_them_e": -0.51, "B3LYP-D4_bonds_to_the_centre_Å": {"F": [2.068, 2.139, 2.156, 2.164], "H₂O": [2.273, 2.288]}, "ωB97M-V_chemical_potential_less_that_with_no_outer_waters_kJ_per_mol": -88.3}], "the_first_cluster's_B3LYP-D4_atoms_Å": "Mn 0.000 0.000 0.000; F -0.781 0.834 1.808; F -1.499 -1.419 -0.130; F 0.741 -0.567 -1.952; F 1.345 -1.282 1.095; O 1.776 1.442 0.031; O -1.073 1.726 -1.019; H 2.195 1.494 0.916; H 1.647 2.341 -0.322; H -0.449 2.363 -1.433; H -1.785 1.538 -1.674; O 2.608 -3.431 0.323; H 3.483 -3.409 0.738; H 2.145 -2.616 0.654; O 2.765 0.567 2.472; H 2.358 -0.196 2.000; H 2.095 0.776 3.156; O 0.495 -2.040 3.539; H 0.780 -1.830 2.620; H 0.426 -1.156 3.949; O 0.459 0.775 4.058; H -0.079 0.865 3.219; H 0.097 1.416 4.686; O -3.846 -0.357 -0.320; H -2.963 -0.823 -0.257; H -3.776 0.335 0.377; O -3.290 1.529 1.685; H -3.310 2.422 1.312; H -2.322 1.296 1.739; O 0.997 3.314 -1.919; H 0.936 4.177 -2.353; H 1.340 2.679 -2.601; O 2.553 -2.493 -2.300; H 2.647 -2.899 -1.409; H 1.915 -1.753 -2.154; O 1.735 1.271 -3.537; H 1.388 0.557 -2.940; H 2.690 1.114 -3.591; O -3.231 1.011 -2.576; H -3.862 1.737 -2.694; H -3.563 0.506 -1.784; O -1.068 -1.644 -3.552; H -1.141 -1.056 -4.318; H -0.425 -1.194 -2.948; O 0.722 -3.799 -3.967; H 1.430 -3.442 -3.383; H 0.026 -3.108 -3.908"}], "run_times": ["a search by a learned potential (OrbMol-v2, with a cheap continuum), with single points by B3LYP-D4 in C-PCM water in PySCF, 3 runs (3 to 13 atoms): 18 to 97 s each on 8 vCPUs (AMD EPYC, Intel Xeon).", "relaxation of the likeliest forms by B3LYP-D4 in C-PCM water, in PySCF, 6 runs (10 to 13 atoms): 217 to 492 s each on 8 vCPUs (AMD EPYC, Intel Xeon).", "a search by a learned potential (OrbMol-v2, with a cheap continuum), with single points and forces by B3LYP-D4 in C-PCM water in PySCF, 2 runs (11 to 13 atoms): 157 to 218 s each on 8 vCPUs (AMD EPYC).", "a search by a learned potential (OrbMol-v2, with a cheap continuum and a closed-shell stand-in for the centre), with single points by B3LYP-D4 in C-PCM water in PySCF, 2 runs (8 to 10 atoms): 56 to 84 s each on 8 vCPUs (AMD EPYC, Intel Xeon).", "a search by a learned potential (OrbMol-v2, with a cheap continuum and a closed-shell stand-in for the centre), with single points and forces by B3LYP-D4 in C-PCM water in PySCF, 2 runs (11 to 13 atoms): 139 to 140 s each on 8 vCPUs (AMD EPYC).", "relaxation of the likeliest forms by B3LYP-D4 in C-PCM water, in PySCF, 3 runs (3 to 5 atoms): 17 to 36 s each on 4 vCPUs (AMD EPYC).", "vibrations by B3LYP-D4 in C-PCM water, in PySCF, 4 runs (3 to 10 atoms): 5 to 233 s each on 4 vCPUs (AMD EPYC).", "def2-TZVPD single points in PySCF, in four functionals in SMD water, and in ωB97M-V also in C-PCM and a vacuum, 9 runs (1 to 13 atoms): 8 to 345 s each on 4 vCPUs (AMD EPYC, Intel Xeon).", "vibrations by B3LYP-D4 in C-PCM water, in PySCF (13 atoms): 218 s on 16 vCPUs (Intel Xeon).", "a search of outer waters by a learned potential (OrbMol-v2, with a cheap continuum), 7 runs (37 to 49 atoms): 379 to 906 s each on 32 vCPUs (AMD EPYC, Intel Xeon).", "relaxation with outer waters by B3LYP-D4 in C-PCM water, in PySCF, 11 runs (37 to 49 atoms): 219 to 1,775 s each on 16 vCPUs (AMD EPYC, Intel Xeon).", "a search of outer waters by a learned potential (OrbMol-v2, with a cheap continuum), with a closed-shell stand-in for the centre, 4 runs (41 to 49 atoms): 773 to 1,574 s each on 32 vCPUs (AMD EPYC, Intel Xeon).", "def2-TZVPD single points in PySCF, in three functionals in SMD water, 4 runs (41 to 49 atoms): 631 to 1,254 s each on 16 vCPUs (AMD EPYC, Intel Xeon).", "vibrations with outer waters by B3LYP-D4 in C-PCM water, in PySCF, 8 runs (37 to 49 atoms): 590 to 2,046 s each on 32 vCPUs (AMD EPYC, Intel Xeon).", "single point by B3LYP-D4 in C-PCM water, in PySCF (1 atoms): 10 s on 4 vCPUs (AMD EPYC).", "def2-TZVPD single points in PySCF, in three functionals in SMD water, 3 runs (37 atoms): 510 to 528 s each on 8 vCPUs (AMD EPYC).", "a search for forms with more bound waters by a learned potential (OrbMol-v2, with a cheap continuum), with single points by B3LYP-D4 in C-PCM water in PySCF (11 atoms): 40 s on 8 vCPUs (AMD EPYC)."]}